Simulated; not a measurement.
{"formula": "Mg14CrCu", "space_group": "Amm2", "property": "relaxed structure and formation energy", "method": {"name": "r²SCAN", "program": "dft", "known_error": "On magnetic metals in our tests, it missed measured formation enthalpies by 0.08 eV per atom and volumes by 2% on average. Its competing phases and elements may have used any of our builds. Put on one zero, their energies agreed within 0.13 meV per atom in nine of ten, but about one magnetic run in fifty ended in another state."}, "notes": ["A learned potential took the relaxation's first steps, and DFT finished it. No distortion of lower symmetry was looked for, except any that an order of spins or orbitals brings, so the crystal may be unstable against one.", "The hull is built from a list of measured and predicted phases of these elements, in the same method. Most of those were relaxed by a learned potential and then loosely by DFT, which in a few left the potential's cell as it was.", "In our tests the cohesive energies of 22 transition metals missed by 0.4 eV per atom on average, and a compound carries its elements' errors in proportion.", "The states at the Fermi level are averaged over about 0.1 eV.", "A label such as Mg1 counts that element's sites, in the structure's order.", "The formation energy is relative to hcp Mg, antiferromagnetic bcc Cr and fcc Cu.", "The relaxed crystal is itself among the listed phases, one from the Materials Project.", "r²SCAN puts the magnetic metals Cr, Fe and Co too low in energy beside many of their compounds, so one that has been made can seem unstable, most of all where that element is among its competing phases. In our tests, the formation energies of CoSb, Co₂P, Zr₂Co, HfCo₂, FeGe, FeSi and Cr₃Si lay about 0.1 to 0.2 eV per atom above measured ones, but those of Pt's alloys with Cr or Fe (CrPt₃, FePt, FePt₃ and Fe₃Pt) lay about as far below.", "r²SCAN can give a metal moments that are too large, or that the real one lacks, and can choose the wrong order."], "caution": "Some of these results are doubtful; see the notes after them.", "structure": {"cell": {"a": 9.962, "b": 6.28, "c": 10.769}, "sites": [["Mg", "2a", 0, 0, 0], ["Mg", "2a", 0, 0, 0.4986], ["Mg", "4c", 0.25, 0, 0.6666], ["Mg", "4c", 0.2569, 0, 0.1663], ["Mg", "4d", 0, 0.2489, 0.2521], ["Mg", "4e", 0.5, 0.2475, 0.7434], ["Mg", "8f", 0.2674, 0.2459, 0.9224], ["Cr", "2b", 0.5, 0, 0.5007], ["Cu", "2b", 0.5, 0, 0.0034]], "relaxed_in": "r²SCAN", "before_relaxation": {"source": "a calculated one from the Alexandria database", "space_group": "Amm2", "cell": {"a": 10.163, "b": 6.236, "c": 10.762}, "sites": [["Mg", "2a", 0, 0, 0], ["Mg", "2a", 0, 0, 0.4991], ["Mg", "4c", 0.2519, 0, 0.666], ["Mg", "4c", 0.2567, 0, 0.1658], ["Mg", "4d", 0, 0.2491, 0.252], ["Mg", "4e", 0.5, 0.2484, 0.7448], ["Mg", "8f", 0.2683, 0.2477, 0.9215], ["Cr", "2b", 0.5, 0, 0.502], ["Cu", "2b", 0.5, 0, 0.0024]]}}, "values": {"formation_energy_eV_per_atom": 0.056, "energy_above_hull_meV_per_atom": 74, "cohesive_energy_eV_per_atom": 1.9, "band_gap_eV": 0.0, "states_at_fermi_level_per_eV_per_atom": 0.33, "unenhanced_sommerfeld_coefficient_mJ_per_K2_per_mol_of_atoms": 0.78, "density_g_per_cm3": 2.25, "volume_Å3_per_atom": 21.05, "magnetic_order": "antiferromagnetic", "kind_of_order_is_decided_in_this_method": true, "net_moment_μB_per_formula_unit": 0.0, "dimensions_of_bonding": 3, "is_polar": true, "nearest_neighbours_Å": {"Mg–Cu": 2.92, "Mg–Cr": 2.94, "Mg–Mg": 3.01}, "neighbours": {"Mg1, Mg2 and Mg5": "12 Mg at 3.08 to 3.23 Å [anticuboctahedron]", "Mg3": "11 Mg at 3.05 to 3.16 Å and 1 Cr at 3.06 Å [anticuboctahedron]", "Mg4": "1 Cu at 2.99 Å and 11 Mg at 3.01 to 3.19 Å [anticuboctahedron]", "Mg6": "8 Mg at 3.01 to 3.17 Å, 2 Cu at 3.03 and 3.20 Å and 2 Cr at 3.04 and 3.19 Å [anticuboctahedron]", "Mg7": "1 Cu at 2.92 Å, 1 Cr at 2.94 Å and 10 Mg at 3.01 to 3.23 Å [anticuboctahedron]", "Cr": "10 Mg at 2.94 to 3.19 Å and 2 Cu at 3.14 Å [anticuboctahedron]", "Cu": "10 Mg at 2.92 to 3.20 Å and 2 Cr at 3.14 Å [anticuboctahedron]"}, "lowest_mixture_of_other_formulas": [{"formula": "Mg", "share_of_atoms": 0.75}, {"formula": "Mg2Cu", "space_group": "Fddd", "share_of_atoms": 0.188, "formation_energy_eV_per_atom": -0.095, "structure_is_from": "the Materials Project"}, {"formula": "Cr", "share_of_atoms": 0.062}], "energy_above_that_mixture_meV_per_atom": 74}, "notes_on_the_results": {"notes": ["Another structure of this formula, one from the Materials Project in space group P-6m2, lies 3 meV per atom below the crystal, which counts as a tie, and has nearly the same volume.", "A non-collinear magnetic order, of which none was calculated, is likely to be lower.", "In its magnetic order, a distortion shifts atoms by up to 0.01 Å, which is averaged out in the structure that is given."]}, "run_times": {"relaxation_and_ground_state": ["The learned potential PET-OMat, first guess at the structure, which DFT may not use (16 atoms): 8 s on 4 vCPUs (AMD EPYC).", "r²SCAN single point (16 atoms, 32 k-points, spin-polarised): 27 s on 4 vCPUs (Intel Xeon).", "r²SCAN single point, 10 runs (spin-polarised): from 17 s (16 atoms, 128 k-points, light settings) to 3.5 min (32 atoms, 360 k-points) on 16 vCPUs (Intel Xeon), summing to 11 min.", "r²SCAN relaxation, 3 runs (spin-polarised, 4 steps): from 53 s (16 atoms, 120 k-points) to 11 min (32 atoms, 360 k-points) on 16 vCPUs (Intel Xeon), summing to 13 min.", "r²SCAN single point (32 atoms, 360 k-points, spin-polarised): 21 min on 32 vCPUs (Intel Xeon).", "r²SCAN relaxation (32 atoms, 360 k-points, spin-polarised, 4 steps): 1.7 h on 32 vCPUs (Intel Xeon).", "r²SCAN single point with band energies (32 atoms, 360 k-points, bands at 128 k-points, spin-polarised): 4.4 min on 16 vCPUs (Intel Xeon).", "Together these used 73 vCPU-hours."]}}